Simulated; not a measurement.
{"formula": "SrV2O(PO4)2", "space_group": "Pnma", "property": "electronic permittivity and Born charges", "method": {"name": "HSE06 perturbation theory, with the ions held, on the structure from r²SCAN+U (U = 1 eV on V), in its magnetic order", "program": "dft", "known_error": "In our tests of HSE06 on 15 magnetic insulators, beside four in which it gave no value or didn't finish, the electronic permittivity was typically 6% from the measured one, and no crystal's mean error was much over 10%, except in two compounds of Eu, whose values were 20 and 51% too high."}, "notes": ["The indices and the reflectance, at normal incidence, hold well below the gap and above the vibrations, and the polarisability is by Clausius and Mossotti's relation. A single permittivity is a mean over directions, and the single index and the reflectance follow from the mean electronic permittivity. The principal indices are listed lowest first, and the birefringence is their spread.", "Tensors have x along a and y in the plane of a and b, and a Born tensor is that of the atom at its site's listed position, with a row for each direction of the field. An element's sites are numbered in the structure's order.", "The structure's stability wasn't tested in HSE06.", "The remaining notes are on the crystal's structure and ground state.", "In our tests on oxides, the gap in r²SCAN with a U missed measured ones by 0.5 eV on average, and was about as often too wide as too narrow.", "r²SCAN+U can choose the wrong magnetic order, or give one to a crystal that really has none."], "caution": "Some of these results are doubtful; see the notes after them.", "values": {"electronic_permittivity": 3.17, "refractive_index": 1.78, "principal_refractive_indices": [1.749, 1.793, 1.798], "birefringence": 0.05, "reflectance_below_the_gap": 0.079, "electronic_polarisability_Å3_per_formula_unit": 17.6, "electronic_permittivity_tensor": [[3.23, 0, 0], [0, 3.21, 0], [0, 0, 3.06]], "born_charges_e": [{"site": "Sr", "mean": 2.58, "tensor": [[2.74, 0, 0.22], [0, 2.51, 0], [0.25, 0, 2.49]]}, {"site": "V1", "mean": 3.64, "tensor": [[3.74, 0.13, 0.31], [-0.04, 4.43, -0.67], [0.01, -0.59, 2.75]]}, {"site": "V2", "mean": 3.51, "tensor": [[3.74, 0, -0.19], [0, 3.12, 0], [-0.01, 0, 3.68]]}, {"site": "P1", "mean": 3.64, "tensor": [[4.58, 0, -0.3], [0, 3.67, 0], [-0.58, 0, 2.65]]}, {"site": "P2", "mean": 3.93, "tensor": [[3.71, 0, -0.35], [0, 3.63, 0], [-0.56, 0, 4.44]]}, {"site": "O1", "mean": -1.97, "tensor": [[-2.29, 0, -1.24], [0, -0.97, 0], [-1.79, 0, -2.64]]}, {"site": "O2", "mean": -2.29, "tensor": [[-1.67, 0, 0.78], [0, -2.65, 0], [0.93, 0, -2.54]]}, {"site": "O3", "mean": -1.79, "tensor": [[-2.3, 0, -0.07], [0, -1.09, 0], [0.12, 0, -1.98]]}, {"site": "O4", "mean": -1.78, "tensor": [[-2.32, 0, 0.4], [0, -1.03, 0], [0.45, 0, -1.99]]}, {"site": "O5", "mean": -1.89, "tensor": [[-1.24, 0, -0.44], [0, -1.82, 0], [-0.58, 0, -2.61]]}, {"site": "O6", "mean": -1.85, "tensor": [[-1.7, 0.35, 0.05], [0.47, -2.73, 0.03], [0.02, 0.08, -1.12]]}, {"site": "O7", "mean": -1.94, "tensor": [[-2.65, -0.73, -0.47], [-0.71, -2.17, -0.2], [-0.49, -0.21, -1.0]]}]}, "structure": {"cell": {"a": 14.227, "b": 6.569, "c": 7.538}, "sites": [["Sr", "4c", 0.2189, 0.25, 0.1227], ["V", "4a", 0, 0, 0], ["V", "4c", 0.1169, 0.25, 0.6551], ["P", "4c", 0.3099, 0.25, 0.6111], ["P", "4c", 0.4386, 0.25, 0.1461], ["O", "4c", 0.0126, 0.25, 0.4975], ["O", "4c", 0.0551, 0.25, 0.8759], ["O", "4c", 0.2339, 0.25, 0.4656], ["O", "4c", 0.2508, 0.25, 0.7822], ["O", "4c", 0.4902, 0.25, 0.3283], ["O", "8d", 0.1262, 0.5638, 0.6393], ["O", "8d", 0.1264, 0.5611, 0.1014]], "relaxed_in": "r²SCAN+U (U = 1 eV on V)", "starting_structure": "a measured one from the Crystallography Open Database"}, "ground_state": {"method": "r²SCAN+U", "program": "dft", "energy_above_hull_meV_per_atom": 0, "magnetic_order": "ferromagnetic", "kind_of_order_is_decided_in_this_method": false}, "notes_on_the_results": {"notes": ["Where the gap without exact exchange is narrow or closed, as it is here, HSE06's electronic permittivity can be far off.", "The remaining notes are on the crystal's structure and ground state.", "The magnetic order is undecided, since the lowest states are too close to rank with confidence."]}, "run_times": {"this_property": ["HSE06 single point (56 atoms, 18 k-points, spin-polarised): 3.7 h on 16 vCPUs (Intel Xeon).", "HSE06 DFPT permittivity and Born charges with their ground state (56 atoms, 18 k-points, further k-points of its own for the field's response, spin-polarised): 32 min on 32 vCPUs (Intel Xeon).", "Together these used 76 vCPU-hours."]}}